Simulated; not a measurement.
{"formula": "HfNiIrPt", "space_group": "Pmmm", "property": "optical response and colour of a metal", "method": {"name": "r²SCAN", "program": "dft", "known_error": "In our tests on 21 metals, its reflectance near 633 nm missed the measured one by 4 percentage points in the median, but by 19 to 28 in copper, TiN and AuAl₂, and in an earlier test by 38 in VN."}, "notes": ["The spectrum is that of independent particles, without local fields or spin–orbit coupling. The free electrons' damping isn't calculated, but taken as 0.1 eV. The transitions between bands are smeared by 0.1 eV, and their lifetimes, which would smooth peaks and dips, are left out.", "A reflectance is a flat surface's at normal incidence, and the colour is that of its mirror reflection in daylight. They and ε are means over polarisations. The film is free-standing and has that mean ε, and the sunlight is AM1.5G. The sphere is far smaller than the wavelength, and a value for a range is a mean over photon energy.", "These are the figures of the magnetic order that is given, and can change much with that order. The plasma energy and colour can be far off if the moments are false.", "The lowest plasmon is taken as the first energy at which ε₁ rises through zero with an ε₂ under 2, or under 5 if that zero is sharp. The strongest peak of energy loss can lie far higher. Over 8 eV ε₁ often grazes zero, so the plasmon can be many eV wide, and another zero could have counted. Its energy hasn't been tested against measurement.", "The remaining notes are on the crystal's structure and ground state.", "r²SCAN can give a metal moments that are too large, or that the real one lacks, and can choose the wrong order."], "values": {"unscreened_plasma_energy_of_free_electrons_eV": 4.07, "least_unscreened_plasma_energy_over_polarisations_eV": 3.48, "polarisation_of_plasmon_and_onset": "along c", "lowest_plasmon_eV": 14.06, "interband_onset_eV": null, "reflectance_percent": {"450 nm": 60, "550 nm": 53, "633 nm": 53, "650 nm": 53}, "permittivity_at_633_nm": {"ε1": 15, "ε2": 24}, "interband_ε2": {"0.5 eV": 16, "0.75 eV": 21, "1 eV": 27, "1.25 eV": 27, "1.5 eV": 23, "2 eV": 24, "3 eV": 29, "5 eV": 10}, "colour_CIELAB": {"L*": 78, "a*": 1, "b*": -6, "C*": 6}, "sunlight_absorbed_by_an_opaque_piece_percent": 45, "daylight_through_a_10_nm_film_percent": 15, "width_of_hyperbolic_range_eV": 0.0, "absorption_of_a_small_sphere_in_water_um2_per_um3": {"400 to 700 nm": 7.3, "700 to 1350 nm": 3.5}, "mean_interband_ε2_from_800_to_2500_nm": 24}, "structure": {"cell": {"a": 3.811, "b": 3.881, "c": 4.004}, "sites": [["Hf", "1a", 0, 0, 0], ["Ni", "1g", 0, 0.5, 0.5], ["Ir", "1f", 0.5, 0.5, 0], ["Pt", "1d", 0.5, 0, 0.5]], "relaxed_in": "r²SCAN", "starting_structure": "a calculated one from the Alexandria database"}, "ground_state": {"method": "r²SCAN", "program": "dft", "energy_above_hull_meV_per_atom": 5, "magnetic_order": "ferromagnetic"}, "notes_on_the_results": {"notes": ["The free electrons' plasma energy is 4.07 eV (3.5 along a, 4.2 along b and 4.5 along c). The plasmon is given for light polarised along c, where the crystal conducts best. That polarisation's ε₁ first rises through zero at 0.65 eV, but with an ε₂ of 31 that is too damped to count as a plasmon. The lowest zero that is sharp, or has little loss, is the plasmon at 14.06 eV.", "Up to 8 eV, the mean ε₂ of the transitions between bands has local peaks of 28 at 1.2 eV and 35 at 2.6 eV. For light polarised along c, the ε₂ of the transitions between bands is already over 1 at 0.3 eV, the lowest energy that is looked at, so no onset is given. A clear window, in which it stays under 1 just above the plasmon, is looked for only where the plasmon lies under 5 eV.", "At 633 nm, depending on the polarisation, it reflects 55% along a, 49% along b and 55% along c, a contrast of 7 points by the unrounded values.", "The absorption of a small sphere of it in water has no strong, clear peak between 0.5 and 5 eV, but rises to 51 μm² per μm³ by 5 eV. The sphere's plasmon needs ε₁ near −3.5 and a small ε₂.", "From 2.76 eV to 3.45 eV, ε₁ is negative for one polarisation and positive for another, and that is the widest of several such stretches. But to count as hyperbolic it has to be larger in size than ε₂ in both, and no such range is 0.05 eV wide. Within that stretch it comes nearest at 3.07 eV, where ε is −7.8 + 35i along a, 7.3 + 32i along b and 1.0 + 20i along c."]}, "run_times": {"this_property": ["r²SCAN single point with independent-particle optics (4 atoms, 3,456 k-points, 79 bands, k·p interpolation between the k-points, spin-polarised): 2.0 min on 16 vCPUs (AMD EPYC)."]}}